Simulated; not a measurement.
{"formula": "CrIrAl2", "space_group": "Fm-3m", "property": "Bader charges", "method": {"name": "r²SCAN, with Bader's analysis of the density", "program": "our DFT code", "known_error": "In our tests on over 100 crystals, our DFT code's and VASP's mean charges of an element differed by 0.01 e in the median, and by about 0.3 e at most, in perchlorates, where our DFT code's match a calculation with all the electrons."}, "notes": ["A Bader charge is not an oxidation state: in a salt it's usually smaller, and in an alloy it also counts how the atoms share the space.", "Our own script averages the atoms' charges, and gives any maximum of the density on a bond between two like atoms of a non-metal or metalloid to those atoms.", "Electrons between the atoms, as in an electride, count as an atom's unless the density has a maximum there.", "The values leave out spin–orbit coupling.", "The remaining notes are on the crystal's structure and ground state.", "r²SCAN can give a metal moments that are too large, or that the real one lacks, and can choose the wrong order."], "values": {"mean_charges_e": {"Cr": 0.29, "Ir": -4.2, "Al": 1.95}, "mean_basin_volumes_Å3": {"Cr": 12.6, "Ir": 31.1, "Al": 5.6}}, "structure": {"cell": {"a": 6.035}, "sites": [["Cr", "4a", 0, 0, 0], ["Ir", "4b", 0.5, 0.5, 0.5], ["Al", "8c", 0.25, 0.25, 0.25]], "relaxed_in": "r²SCAN", "starting_structure": "a calculated one from the Alexandria database"}, "ground_state": {"method": "r²SCAN", "program": "our DFT code", "energy_above_hull_meV_per_atom": 0, "magnetic_order": "ferromagnetic"}, "run_times": {"this_property": ["Our DFT code, r²SCAN single point with Bader charges (4 atoms, 16×16×16 k-mesh, spin-polarised): 25 s on 4 vCPUs (AMD EPYC)."]}}